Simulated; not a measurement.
{"formula": "LaScGa2Al2", "space_group": "P-3m1", "property": "surface energy and work function", "of": {"face": "(1 0 -1 0)", "termination": "GaAl, with LaSc at 1.28 Å beneath it as cut"}, "method": {"name": "r²SCAN on a slab", "program": "dft", "known_error": "In our r²SCAN tests, work functions were 0.2 eV too low on average and up to 0.7 (37 faces of 16 crystals), and five elements' mean surface energies within 21% of measurement; compounds' are untested."}, "notes": ["The surface stress is rough: in our test on one face of a metal, it went from 0.8 to 1.9 N/m with the mesh and the thickness.", "The slab is bare and stoichiometric. A learned potential (PET-OMat) chose its cut and starting positions, from which r²SCAN relaxed it. A reconstruction may have been missed, and no other thickness was tried."], "values": {"surface_energy_J_per_m2": 1.33, "work_function_eV": 4.43, "tensile_surface_stress_averaged_over_directions_N_per_m": 1.6, "outer_atoms_move_out_from_slab_middle_A": {"Ga": 0.0, "Al": 0.09}}, "structure": {"cell": {"a": 4.44, "c": 7.254}, "sites": [["La", "1a", 0, 0, 0], ["Sc", "1b", 0, 0, 0.5], ["Ga", "2d", "1/3", "2/3", 0.2892], ["Al", "2d", "1/3", "2/3", 0.7101]], "relaxed_in": "r²SCAN", "starting_structure": "a calculated one from the Alexandria database", "slab": {"atoms": 24, "thickness_A": 15.4, "surface_cell": {"a": 4.44, "b": 7.25, "gamma": 90.0}}}, "ground_state": {"method": "r²SCAN", "program": "dft", "energy_above_hull_meV_per_atom": 65, "magnetic_order": "none"}, "notes_on_the_results": {"notes": ["The cut breaks 12.4 Ga–Al (2.56 Å), 6.2 La–Al (3.32 Å), 6.2 La–Ga (3.31 Å), 6.2 Sc–Al (2.98 Å) and 6.2 Sc–Ga (2.98 Å) bonds per nm², for the two new faces together.", "Another cut of this face gives 1.32 J/m²."]}, "run_times": {"this_property": ["The learned potential PET-OMat, first guess at the structure, which DFT may not use (6 atoms): 9 s on 4 vCPUs (AMD EPYC).", "The learned potential PET-OMat, screening and relaxations of candidate slabs, 3 runs (at most 112 atoms): from 31 s (1 face) to 3.2 min (12 faces) on 16 vCPUs (AMD EPYC), summing to 4.6 min.", "r²SCAN relaxation in a fixed cell, 5 runs (cell with vacuum): from 15 s (12 atoms, 81 k-points, 4 steps) to 1.7 min (30 atoms, 45 k-points, 6 steps) on 16 vCPUs, summing to 4.7 min.", "r²SCAN single point, 4 runs: from 20 s (6 atoms, 1,521 k-points) to 84 s (6 atoms, 1,820 k-points) on 4 vCPUs (Intel Xeon), summing to 3.7 min.", "r²SCAN single point, 6 runs: from 40 s (24 atoms, 104 k-points, cell with vacuum) to 2.0 min (30 atoms, 91 k-points, cell with vacuum) on 16 vCPUs, summing to 6.9 min.", "Together these used 4.6 vCPU-hours.", "These runs were for 5 cuts of its faces together."]}}